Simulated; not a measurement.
{"formula": "SrSnS2F", "space_group": "P4/nmm", "property": "plasma frequency and Fermi velocity", "method": {"name": "r²SCAN", "program": "The DFT code and BoltzTraP2 26.3.1", "known_error": "In our tests on 28 metals, its plasma frequencies missed the measured ones by 13% in the median and were mostly too high, most of all in the magnets Fe and FeSn, at 1.7 and 2.6 times the measured."}, "notes": ["BoltzTraP2 interpolated the bands from 266 irreducible k-points. The sums over the Fermi surface are at 300 K, without spin–orbit coupling. The plasma frequency is Drude's, unscreened. All electrons are taken to have one mean free path λ, which isn't calculated. Correlations that make electrons heavier are left out."], "caution": "Some of these results are doubtful; see the notes after them.", "structure": {"origin_choice": 2, "cell": {"a": 3.918, "c": 13.925}, "sites": [["Sr", "2c", 0.25, 0.25, 0.1066], ["Sn", "2c", 0.25, 0.25, 0.6264], ["S", "2c", 0.25, 0.25, 0.3997], ["S", "2c", 0.25, 0.25, 0.7994], ["F", "2a", 0.75, 0.25, 0]], "relaxed_in": "r²SCAN", "starting_structure": "a calculated one from the Alexandria database"}, "values": {"plasma_frequency_eV": 3.54, "rms_fermi_velocity_1e5_m_per_s": 7.61, "resistivity_times_mean_free_path_1e-16_ohm_m2": 29.9, "lowest_plasma_frequency_eV": 0.09, "highest_plasma_frequency_eV": 4.34, "resistivity_times_mean_free_path_along_best_axis_1e-16_ohm_m2": 20.0, "resistivity_times_mean_free_path_along_worst_axis_1e-16_ohm_m2": null}, "ground_state": {"method": "r²SCAN", "program": "dft", "energy_above_hull_meV_per_atom": 81, "magnetic_order": "none"}, "notes_on_the_results": {"notes": ["The plasma frequency is 4.34 eV in the ab plane and 0.09 along c, with a root mean square of 3.54. On their own k-mesh, these sums have 0.18 states per eV and atom at the Fermi level.", "The resistivity times λ is 20.0 × 10⁻¹⁶ Ω m² in the ab plane and 48000 along c, with a harmonic mean of 29.9. A product of over 999 isn't given as a value, since it is only rough, and the k-mesh's noise can make it far too low.", "A plasma frequency under 0.2 eV may be mostly the k-mesh's noise."]}, "run_times": {"this_property": ["r²SCAN single point with band energies (10 atoms, 196 k-points, bands at 56 k-points): 18 s on 4 vCPUs (AMD EPYC).", "r²SCAN single point with band energies, 4 runs (10 atoms, 196 k-points): from 5 s (bands at 110 k-points) to 12 s (bands at 320 k-points) on 16 vCPUs (AMD EPYC), summing to 37 s.", "BoltzTraP2, band interpolation and Boltzmann transport, 3 runs (10 atoms, 2 bands): from 3 s (56 irreducible k-points) to 3 s (266 irreducible k-points) on 4 vCPUs (AMD EPYC), summing to 9 s.", "Together these used 12 vCPU-minutes."]}}